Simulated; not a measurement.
{"formula": "Be2SnSiAs4", "space_group": "I-4", "property": "point defect", "of": {"defect": "Al on Be's site", "site": ["Be", "2c", 0, 0.5, 0.25]}, "method": {"name": "r²SCAN supercell at one k-point, searched from several starting structures in PBEsol, corrected for its size, and set against HSE06's band edges", "program": "VASP 6.6.1, with our DFT code for the band edges and the permittivity, and pydefect 0.10.1 for the correction"}, "notes": ["Charges from +1 to −1 were calculated, in a supercell of 48 atoms whose images lie 10.2 Å apart. There, at one mean-value k-point, away from Γ, VASP relaxed eleven defect structures with PBEsol, and then, with r²SCAN, the best at each charge that the defect held. A relaxation stops, often at its first step in the second functional, once it is predicted to gain under 4 meV more in the first or 8 meV in the second, and that gain is counted. One that runs out of steps may have up to 50 meV left. The size correction (after Kumagai and Oba) uses a static permittivity of 12.0 to 12.1 by axis. Of two sites it is on the one that is lowest at a charge of +1, by 0.15 eV in PBEsol. Its other charges were started only there, and on another site its levels may differ.", "Only the nearest neighbours are listed, so longer bonds may be left out.", "The remaining notes are on the crystal's structure and ground state.", "With spin–orbit coupling a gap in r²SCAN is usually too narrow, so it needn't be nearer the real one than the gap without."], "caution": "Some of these results are doubtful; see the notes after them.", "structure": {"cell": {"a": 5.475, "c": 10.974}, "sites": [["Be", "2a", 0, 0, 0], ["Be", "2c", 0, 0.5, 0.25], ["Sn", "2b", 0, 0, 0.5], ["Si", "2d", 0, 0.5, 0.75], ["As", "8g", 0.2164, 0.23, 0.1322]], "relaxed_in": "r²SCAN", "starting_structure": "a calculated one from the Open Quantum Materials Database"}, "values": {"host_band_gap_eV": 1.31, "stable_charges": [1, 0], "transition_levels": [{"charges": "+1/0", "above_valence_band_eV": 1.29, "below_conduction_band_eV": 0.03, "kind": "shallow donor"}], "formation_energy_with_fermi_level_at_valence_band_top_eV": {"+1": -0.3, "0": 0.99}, "formation_energy_with_fermi_level_in_mid_gap_eV": 0.36, "growth_for_these_energies": {"favours_the_defect": "most", "chemical_potentials_from_elements_at_0_K_eV": {"Al": -1.1, "Be": -0.7}, "in_equilibrium_with": ["the phases into which the crystal would decompose, in its place", "solid BeSnAs₂ from the Materials Project", "solid AlAs from the Materials Project", "solid SnAs (structure by analogy)"]}}, "ground_state": {"method": "r²SCAN", "program": "our DFT code", "energy_above_hull_meV_per_atom": 14, "magnetic_order": "none"}, "notes_on_the_results": {"notes": ["Aligned by the mean electrostatic potential, HSE06's valence-band top lies 0.21 eV below r²SCAN's, and its conduction-band bottom 0.15 eV above r²SCAN's, whose gap is 0.95 eV with the supercell's settings. These values leave out spin–orbit coupling, which narrows the ground state's gap by 0.10 eV. Unless it is said below, a deep level stays put while those edges move, so its depth changes by that edge's shift.", "The level (+1/0) is shallow: no deeper state of its electron was found by a search that began in PBEsol, and a hydrogen-like model with a calculated band mass of 0.31 free-electron masses binds it by roughly 0.029 eV.", "At a charge of +1, it has 4 As at 2.44 Å, where Be had 4 As at 2.29 Å.", "These energies put the crystal 14 meV per atom above its competing phases of other formulas, which is within the functional's error, so it is taken as level with them, which narrows the chemical potentials' range or fixes them.", "At a charge of −1 the extra electrons spread widely from each of the search's usual starting structures that settled in PBEsol, whose conduction band lies too low. So four distorted starting structures were relaxed again at a k-point where that band lies 0.52 eV higher. None gave a settled structure with those electrons localised in the gap. A DX centre isn't ruled out.", "With the Fermi level less than 0.30 eV above the valence-band top its energy is below zero, so it would form until it had pushed the Fermi level back.", "The remaining notes are on the crystal's structure and ground state.", "At its size, the gap in r²SCAN is typically 20 to 40% too narrow, by our tests, and can be under half the real one."], "on_the_method": {"known_error": "Twenty donors' levels were 0.15 eV from measured ones on average, but the seven deeper than 0.1 eV were 0.4 off and the worst 1.4; formation energies were 0.5 eV off for Schottky and Frenkel pairs, nearly all in halides, and a like calculation of neutral oxygen vacancies was 0.8 eV off."}}, "run_times": {"this_property": ["Our DFT code, r²SCAN single point (8 atoms, 75 k-points): 7 s on 4 vCPUs (AMD EPYC).", "Our DFT code, HSE06 single point with band energies (8 atoms, 5×5×5 k-mesh, bands at 4 k-points): 92 s on 16 vCPUs (AMD EPYC).", "Our DFT code, r²SCAN single point with band energies (8 atoms, 128 k-points, bands at 4 k-points): 9 s on 4 vCPUs (AMD EPYC).", "Our DFT code, r²SCAN DFPT Γ-point phonons, permittivity and Born charges with their ground state (8 atoms, 128 k-points, 432-point k-mesh for the density and further k-points of its own for the field's response): 82 s on 16 vCPUs (AMD EPYC).", "pydefect, finite-size charge corrections, 10 runs: 2 s each on 4 vCPUs (Intel Xeon), summing to 20 s.", "Its runs, timed or not, include those on the perfect crystal, and any on an element, but not those behind its hull of competing phases."]}}